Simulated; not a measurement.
{"formula": "As2Se3", "space_group": "R-3m", "property": "phonon spectrum", "method": {"name": "harmonic phonons by finite displacements in r²SCAN+rVV10", "program": "Our DFT code for the forces and phonopy 4.13 for the interpolation, with our own scripts for the force constants and sums", "known_error": "In our tests of r²SCAN, 11 of 136 crystals with a measured structure had an imaginary mode, and in 7 crystals whose lowest mode was at 20i to 73i cm⁻¹, VASP's lay within 9 cm⁻¹ of it."}, "notes": ["The force constants are from frozen waves at 8 distinct wavevectors, on a superlattice that is at least 15 Å across.", "The LO–TO splitting is from Born charges and ε∞ found by perturbation theory in our DFT code with r²SCAN.", "The zone's boundary is listed only where a wave doubles the cell.", "The dispersion's lines are in the reciprocal axes of the conventional cell, and run from Γ up to the wave that doubles the primitive cell. A point with * is interpolated, which is least sure for the lowest branches, and can make a real mode imaginary. At ζ = 0 the longitudinal modes have their shift for that direction. A mode with * that lies below the lowest calculated one may be the interpolation's own error.", "A negative frequency is an imaginary one.", "Wavevectors q are in the reciprocal axes of the conventional cell."], "caution": "Some of these results are doubtful; see the notes after them.", "structure": {"cell": {"a": 3.772, "c": 28.113}, "sites": [["As", "6c", 0, 0, 0.3956], ["Se", "3a", 0, 0, 0], ["Se", "6c", 0, 0, 0.2193]], "relaxed_in": "r²SCAN+rVV10", "starting_structure": "a calculated one from the Open Quantum Materials Database"}, "values": {"has_imaginary_modes": true, "most_imaginary_frequency_cm-1": -56, "most_imaginary_at": "q = (0, 1/2, 1)", "highest_frequency_cm-1": 256, "optical_frequencies_at_gamma_cm-1": [23, 23, 63, 63, 102, 148, 148, 152, 152, 163, 227, 256], "frequencies_at_zone_boundary_cm-1": {"q = (0, 1/2, 1)": [-56, 44, 82, 90, 94, 97, 113, 113, 124, 141, 146, 147, 159, 192, 229], "q = (1/2, 0, 1/2)": [-52, 15, 85, 86, 94, 97, 117, 117, 122, 141, 145, 146, 159, 188, 229], "q = (0, 0, 3/2)": [13, 13, 33, 62, 62, 69, 69, 94, 148, 148, 148, 148, 170, 241, 256]}, "dispersion_cm-1": {"(ζ, 0, 0)": {"ζ = 0": [0, 0, 0, 23, 63, 63, 102, 148, 148, 152, 152, 163, 200, 227, 256], "ζ = 3/8*": [27, 38, 61, 80, 87, 95, 100, 118, 122, 127, 150, 152, 167, 192, 229], "ζ = 3/4": [-40, 21, 59, 64, 80, 80, 99, 107, 131, 139, 150, 165, 188, 207, 226], "ζ = 9/8*": [21, 32, 54, 58, 74, 80, 91, 103, 138, 148, 150, 169, 190, 229, 244], "ζ = 3/2": [-56, 44, 82, 90, 94, 97, 113, 113, 124, 141, 146, 147, 159, 192, 229]}, "(ζ, ζ, 0)": {"ζ = 0": [0, 0, 0, 23, 63, 63, 102, 148, 148, 152, 152, 163, 200, 227, 256], "ζ = 1/6*": [-57, 58, 59, 80, 82, 93, 100, 104, 119, 140, 145, 162, 194, 198, 212], "ζ = 1/4": [-54, -42, 76, 94, 95, 106, 109, 118, 130, 151, 151, 156, 173, 181, 201], "ζ = 1/3*": [-60, 23, 25, 95, 103, 113, 116, 119, 125, 156, 157, 157, 184, 186, 188], "ζ = 1/2": [-56, 44, 82, 90, 94, 97, 113, 113, 124, 141, 146, 147, 159, 192, 229]}, "(0, 0, ζ)": {"ζ = 0": [0, 0, 0, 23, 23, 63, 63, 102, 148, 148, 152, 152, 170, 237, 256], "ζ = 3/8*": [5, 5, 11, 32, 32, 63, 63, 101, 148, 148, 151, 151, 170, 238, 256], "ζ = 3/4*": [9, 9, 22, 49, 49, 63, 63, 98, 148, 148, 150, 150, 170, 239, 256], "ζ = 9/8*": [11, 11, 30, 60, 60, 65, 65, 95, 148, 148, 149, 149, 170, 240, 256], "ζ = 3/2": [13, 13, 33, 62, 62, 69, 69, 94, 148, 148, 148, 148, 170, 241, 256]}}, "density_of_states": {"bin_width_cm-1": 20, "percent_of_modes": [1, 3, 4, 10, 15, 14, 10, 15, 6, 7, 5, 4, 0], "percent_imaginary": 6.8}, "mean_frequency_cm-1": null, "zero_point_energy_meV_per_atom": null, "vibrational_entropy_J_per_K_mol_atoms": null, "isochoric_heat_capacity_J_per_K_mol_atoms": null}, "ground_state": {"method": "r²SCAN+rVV10", "program": "our DFT code", "energy_above_hull_meV_per_atom": 36, "magnetic_order": "none"}, "notes_on_the_results": {"notes": ["There are imaginary modes at 6 of the 8 wavevectors that were calculated. The lowest calculated mode is 56i cm⁻¹ at q = (0, 1/2, 1). It has 92% of its kinetic energy on As, and moves the atoms mostly along c. As moves furthest. So the crystal would distort at 0 K, unless zero-point motion prevents it. Heat can make such a structure stable, which harmonic phonons can't show.", "The optical frequencies at Γ are without the shift of the longitudinal modes, which takes none above the highest.", "The sums over the modes don't count as values, since they need every mode to be real. With every imaginary mode, which is 6.8% of all, taken as a real one of the same size, the sums over the zone give a mean frequency of 119 cm⁻¹, a zero-point energy of 22.2 meV per atom, and at 298 K an entropy of 42.4 and a heat capacity of 24.1 J/(K·mol of atoms).", "The remaining notes are on the crystal's structure and ground state.", "The crystal lies 36 meV per atom above another structure of this formula, a measured one (COD 9011471) in space group P2_1/c.", "At its size, the gap in r²SCAN+rVV10 is typically 20 to 40% too narrow, by our tests, and can be under half the real one."]}, "run_times": {"this_property": ["Our DFT code, r²SCAN+rVV10 single point (5 atoms, 800 k-points): 29 s on 4 vCPUs (Intel Xeon).", "Our DFT code, r²SCAN+rVV10 single point, 39 runs: from 14 s (5 atoms, 800 k-points) to 2.2 min (20 atoms, 200 k-points) on 16 vCPUs, summing to 30 min.", "Our DFT code, r²SCAN DFPT permittivity and Born charges with their ground state (5 atoms, 432 k-points, further k-points of its own for the field's response): 84 s on 16 vCPUs (Intel Xeon).", "phonopy, phonon spectrum and thermal properties from given force constants (5 atoms): 3 s on 4 vCPUs (AMD EPYC).", "phonopy, phonon density of states from given force constants (5 atoms): 3 s on 4 vCPUs (AMD EPYC).", "phonopy, phonon dispersion from given force constants (5 atoms): 2 s on 4 vCPUs (AMD EPYC).", "Together these used 8.4 vCPU-hours."]}}